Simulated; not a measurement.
{"material": "Ni(111) on NiSi(011) (MnP structure)", "family": "metal films on ceramics with which they would react", "design": {"metal": "Ni(111)", "substrate": "NiSi(011)"}, "interface": "Ni(111) on NiSi(011) (MnP structure)", "metal_structure": "fcc", "model": "A clean film on a clean face, at 0 K. It is strained to a common cell with at least six of its atoms to a layer, and never to a smaller one or a multiple of that, even where the two lattices match, so it usually meets the face at many different sites. The work of adhesion is the work to part them, or twice the metal's surface energy if that is less. The contact angle follows from it by the Young–Dupré equation.", "method": "r²SCAN+rVV10 with PAW at 450 eV, in the DFT code. The learned potential PET-MAD searched for the face's reconstruction and the film's placing, and DFT relaxed the lowest that it found, with the ceramic's lower half held and the film's outer layers rigid. There is no dipole correction. Each material's crystal and surface energy, and an insulator's band edges, were calculated once beforehand, and aren't among this design's timed runs.", "check_against_measurements": {"summary": "This method failed its check. On 45 pairs that would react, changes in the work of adhesion were 1.3 J/m² from those of liquid drops, mostly read at second hand, where 0.45 was allowed and predicting none gives 0.94. Under half of the large changes had the right sign. The drops' works were divided by 0.78, for temperature. A real drop lies on the products of its reaction, while this film lies on the unreacted crystal. The angle was not scored, and the height and any barrier are unchecked.", "properties": {}}, "known_limit": "The work to part is the strained film's, while the metal's surface energy is the unstrained one. The contact angle, the cap on the work of adhesion and any interface energy therefore mix the two, and may be biased where the strain changes the film's area by over 5%, as it does in this cell. The size of that bias wasn't calculated.", "warnings": ["The pair was screened for reactions by a potential with no spin, which can miss this metal's."], "work_of_adhesion_J_per_m2": 3.75, "work_to_part_J_per_m2": 3.75, "work_to_part_before_sides_relax_J_per_m2": 4.08, "work_to_part_by_PET_MAD_J_per_m2": 3.66, "given_back_as_sides_relax_J_per_m2": {"film": 0.22, "ceramic": 0.11}, "contact_angle_degrees": 59, "metal_surface_energy_J_per_m2": 2.47, "ceramic_surface_energy_mean_of_both_faces_J_per_m2": 1.97, "first_layer_above_highest_ceramic_atom_angstrom": 1.63, "first_layer_to_nearest_ceramic_atom": {"Ni–Si": {"least_angstrom": 2.1, "mean_angstrom": 2.36, "film_atoms": 12, "film_atoms_near_the_least": 10, "near_means_within_angstrom": 0.35}, "Ni–Ni": {"least_angstrom": 2.48, "mean_angstrom": 2.7, "film_atoms": 12, "film_atoms_near_the_least": 9, "near_means_within_angstrom": 0.35}}, "in_the_top_angstrom_of_a_cell_of_the_bare_face": "2 Si and 4 Ni", "area_angstrom2": 66.1, "film_principal_strains": [0.0417, 0.0168], "angle_as_laid_between_film_shortest_in_plane_bond_and_face_shortest_repeat_degrees": 0.0, "k_mesh": [5, 2, 1], "crystals": ["NiSi is indexed in Pnma, with a = 5.106 Å, b = 3.337 Å, c = 5.549 Å, as DFT relaxed it. It started from the Crystallography Open Database's entry 2300558, which PET-MAD relaxed first."], "structure_relaxed_by_PET_MAD": {"cell_angstrom": [[5.106, 0.0, 0.0], [0.0, 12.95, 0.0], [0.0, 0.0, 25.894]], "elements": ["Si", "Si", "Si", "Si", "Ni", "Ni", "Ni", "Ni", "Ni", "Ni", "Ni", "Ni", "Si", "Si", "Si", "Si", "Si", "Si", "Si", "Si", "Ni", "Ni", "Ni", "Ni", "Ni", "Ni", "Ni", "Ni", "Si", "Si", "Si", "Si", "Si", "Si", "Si", "Si", "Ni", "Ni", "Ni", "Ni", "Ni", "Ni", "Ni", "Ni", "Si", "Si", "Si", "Si", "Ni", "Ni", "Ni", "Ni", "Ni", "Ni", "Ni", "Ni", "Ni", "Ni", "Ni", "Ni", "Ni", "Ni", "Ni", "Ni", "Ni", "Ni", "Ni", "Ni", "Ni", "Ni", "Ni", "Ni", "Ni", "Ni", "Ni", "Ni", "Ni", "Ni", "Ni", "Ni", "Ni", "Ni", "Ni", "Ni", "Ni", "Ni", "Ni", "Ni", "Ni", "Ni", "Ni", "Ni", "Ni", "Ni", "Ni", "Ni"], "positions_angstrom": [[3.425, 2.811, 5.5], [3.425, 9.286, 5.5], [4.239, 6.049, 5.501], [4.239, 12.524, 5.501], [0.003, 1.52, 6.281], [0.003, 7.994, 6.281], [2.553, 4.756, 6.278], [2.553, 11.231, 6.278], [5.042, 4.122, 6.485], [5.042, 10.596, 6.485], [2.62, 0.884, 6.486], [2.62, 7.359, 6.486], [0.93, 6.051, 7.211], [0.93, 12.526, 7.211], [1.627, 2.815, 7.211], [1.627, 9.289, 7.211], [3.5, 4.282, 8.248], [3.5, 10.757, 8.248], [4.16, 1.044, 8.248], [4.16, 7.519, 8.248], [0.041, 2.973, 8.989], [0.041, 9.448, 8.989], [2.513, 6.211, 8.989], [2.513, 12.686, 8.989], [5.075, 5.648, 9.361], [5.088, 12.119, 9.339], [2.583, 2.429, 9.304], [2.586, 8.891, 9.336], [0.929, 1.113, 10.046], [0.947, 7.579, 10.144], [1.593, 4.319, 10.197], [1.595, 10.79, 10.176], [4.16, 2.74, 11.071], [4.192, 9.211, 11.109], [3.472, 5.906, 11.128], [3.491, 12.357, 11.04], [0.009, 4.586, 11.985], [0.074, 11.136, 12.028], [2.496, 1.424, 11.712], [2.525, 7.878, 11.907], [2.554, 4.006, 12.25], [2.652, 10.547, 12.165], [5.043, 0.706, 12.008], [5.027, 7.27, 12.156], [0.803, 2.551, 12.866], [0.935, 9.224, 12.851], [1.616, 5.999, 12.876], [1.831, 12.599, 12.854], [4.79, 9.88, 14.51], [7.469, 9.87, 14.518], [5.997, 11.916, 14.604], [4.964, 14.148, 14.467], [8.677, 12.035, 14.306], [7.534, 14.295, 14.337], [6.447, 16.566, 14.603], [5.07, 18.565, 14.412], [9.037, 16.348, 14.318], [7.841, 18.459, 14.619], [6.337, 7.688, 14.434], [8.838, 7.722, 14.339], [5.018, 8.438, 16.418], [7.593, 8.427, 16.426], [6.254, 10.568, 16.497], [4.923, 12.787, 16.475], [8.789, 10.652, 16.46], [7.508, 12.779, 16.389], [6.272, 14.928, 16.428], [5.01, 17.102, 16.434], [8.816, 14.938, 16.392], [7.641, 17.066, 16.522], [6.334, 19.216, 16.448], [8.919, 19.295, 16.473], [5.01, 6.992, 18.392], [7.563, 6.992, 18.392], [6.287, 9.15, 18.392], [5.01, 11.309, 18.392], [8.84, 9.15, 18.392], [7.563, 11.309, 18.392], [6.287, 13.467, 18.392], [5.01, 15.625, 18.392], [8.84, 13.467, 18.392], [7.563, 15.625, 18.392], [6.287, 17.784, 18.392], [8.84, 17.784, 18.392], [5.01, 9.87, 20.394], [7.563, 9.87, 20.394], [6.287, 12.028, 20.394], [5.01, 14.186, 20.394], [8.84, 12.028, 20.394], [7.563, 14.186, 20.394], [6.287, 16.345, 20.394], [5.01, 18.503, 20.394], [8.84, 16.345, 20.394], [7.563, 18.503, 20.394], [6.287, 7.712, 20.394], [8.84, 7.712, 20.394]]}, "structure_relaxed_by_DFT": {"cell_angstrom": [[5.106, 0.0, 0.0], [0.0, 12.95, 0.0], [0.0, 0.0, 25.894]], "elements": ["Si", "Si", "Si", "Si", "Ni", "Ni", "Ni", "Ni", "Ni", "Ni", "Ni", "Ni", "Si", "Si", "Si", "Si", "Si", "Si", "Si", "Si", "Ni", "Ni", "Ni", "Ni", "Ni", "Ni", "Ni", "Ni", "Si", "Si", "Si", "Si", "Si", "Si", "Si", "Si", "Ni", "Ni", "Ni", "Ni", "Ni", "Ni", "Ni", "Ni", "Si", "Si", "Si", "Si", "Ni", "Ni", "Ni", "Ni", "Ni", "Ni", "Ni", "Ni", "Ni", "Ni", "Ni", "Ni", "Ni", "Ni", "Ni", "Ni", "Ni", "Ni", "Ni", "Ni", "Ni", "Ni", "Ni", "Ni", "Ni", "Ni", "Ni", "Ni", "Ni", "Ni", "Ni", "Ni", "Ni", "Ni", "Ni", "Ni", "Ni", "Ni", "Ni", "Ni", "Ni", "Ni", "Ni", "Ni", "Ni", "Ni", "Ni", "Ni"], "positions_angstrom": [[3.425, 2.811, 5.5], [3.425, 9.286, 5.5], [4.239, 6.049, 5.501], [4.239, 12.524, 5.501], [0.003, 1.52, 6.281], [0.003, 7.994, 6.281], [2.553, 4.756, 6.278], [2.553, 11.231, 6.278], [5.042, 4.122, 6.485], [5.042, 10.596, 6.485], [2.62, 0.884, 6.486], [2.62, 7.359, 6.486], [0.93, 6.051, 7.211], [0.93, 12.526, 7.211], [1.627, 2.815, 7.211], [1.627, 9.289, 7.211], [3.5, 4.282, 8.248], [3.5, 10.757, 8.248], [4.16, 1.044, 8.248], [4.16, 7.519, 8.248], [0.041, 2.973, 8.989], [0.041, 9.448, 8.989], [2.513, 6.211, 8.989], [2.513, 12.686, 8.989], [5.068, 5.64, 9.339], [5.087, 12.107, 9.312], [2.586, 2.42, 9.303], [2.589, 8.883, 9.326], [0.928, 1.101, 10.04], [0.951, 7.564, 10.126], [1.589, 4.32, 10.163], [1.598, 10.791, 10.139], [4.178, 2.683, 11.078], [4.214, 9.152, 11.101], [3.466, 5.868, 11.128], [3.509, 12.32, 11.025], [0.005, 4.55, 11.98], [0.094, 11.096, 11.976], [2.514, 1.373, 11.709], [2.527, 7.843, 11.893], [2.549, 3.948, 12.187], [2.665, 10.473, 12.099], [5.067, 0.652, 12.006], [5.036, 7.212, 12.132], [0.826, 2.516, 12.816], [0.93, 9.19, 12.809], [1.623, 5.942, 12.826], [1.865, 12.516, 12.8], [4.822, 9.896, 14.495], [7.467, 9.891, 14.495], [6.021, 11.959, 14.59], [4.962, 14.182, 14.47], [8.694, 12.049, 14.336], [7.522, 14.263, 14.326], [6.42, 16.556, 14.566], [5.047, 18.566, 14.414], [8.997, 16.362, 14.338], [7.8, 18.478, 14.615], [6.344, 7.675, 14.415], [8.85, 7.73, 14.367], [5.015, 8.442, 16.413], [7.575, 8.438, 16.422], [6.253, 10.575, 16.491], [4.932, 12.787, 16.478], [8.79, 10.647, 16.454], [7.516, 12.778, 16.392], [6.271, 14.936, 16.426], [5.0, 17.097, 16.426], [8.818, 14.931, 16.401], [7.626, 17.06, 16.508], [6.318, 19.219, 16.448], [8.895, 19.294, 16.481], [5.004, 6.993, 18.405], [7.557, 6.993, 18.405], [6.281, 9.152, 18.405], [5.004, 11.31, 18.405], [8.834, 9.152, 18.405], [7.557, 11.31, 18.405], [6.281, 13.468, 18.405], [5.004, 15.626, 18.405], [8.834, 13.468, 18.405], [7.557, 15.626, 18.405], [6.281, 17.785, 18.405], [8.834, 17.785, 18.405], [5.004, 9.871, 20.406], [7.557, 9.871, 20.406], [6.281, 12.029, 20.406], [5.004, 14.188, 20.406], [8.834, 12.029, 20.406], [7.557, 14.188, 20.406], [6.281, 16.346, 20.406], [5.004, 18.504, 20.406], [8.834, 16.346, 20.406], [7.557, 18.504, 20.406], [6.281, 7.713, 20.406], [8.834, 7.713, 20.406]]}, "notes_on_the_results": {"warnings": ["By PET-MAD's energies of known phases, these two would react, by 0.26 eV an atom. This is their contact before any new phase has grown."]}, "run_times": ["search of a film's placings with PET-MAD (96 atoms): 63 s on 16 vCPUs (AMD EPYC).", "r²SCAN+rVV10 relaxation of a slab, 5 runs (48 to 96 atoms): 74 to 581 s each on 16 vCPUs (AMD EPYC, Intel Xeon)."]}